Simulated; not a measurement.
{"formula": "Bi3TaO7", "space_group": "P-1", "property": "point defect", "of": {"defect": "Mn on Ta's site", "site": ["Ta", "1b", 0, 0, 0.5]}, "method": {"name": "r²SCAN supercell at one k-point, searched from several starting structures in PBEsol, relaxed in VASP, given its energies by single points in our DFT code, corrected for its size, and set against HSE06's band edges", "program": "VASP 6.6.1 for the supercells' structures, with our DFT code for their energies, our DFT code for the band edges and the permittivity, and pydefect 0.10.1 for the correction", "known_error": "Twenty-nine levels of Ti to Cu, nearly all in tetrahedral semiconductors, were 0.2 eV from measured ones on average, but both in gaps of over 3.5 eV were 0.8 too high; formation energies were 0.5 eV off for Schottky and Frenkel pairs, nearly all in halides, and a like calculation of neutral oxygen vacancies was 0.8 eV off. All those tests but the oxygen vacancies' had VASP's energies for the supercells, and not our DFT code's. The cells weren't relaxed again in our DFT code, which would usually change the energies only slightly. A capture's relaxation and emission peak are more sensitive to that."}, "notes": ["Where Mn has a partly filled d or f shell, its levels are less sure, since r²SCAN misplaces such a shell.", "The remaining notes are on the crystal's structure and ground state.", "With spin–orbit coupling a gap in r²SCAN is usually too narrow, so it needn't be nearer the real one than the gap without."], "caution": "Some of these results are doubtful; see the notes after them.", "values": {"host_band_gap_eV": 3.73, "stable_charges": [1, -1, -2, -3], "further_charges_may_be_stable": true, "transition_levels": [{"charges": "+1/-1", "above_valence_band_eV": 0.39, "below_conduction_band_eV": 3.34}, {"charges": "-1/-2", "above_valence_band_eV": 1.98, "below_conduction_band_eV": 1.74}, {"charges": "-2/-3", "above_valence_band_eV": 2.75, "below_conduction_band_eV": 0.97}], "formation_energy_with_fermi_level_at_valence_band_top_eV": {"+1": 1.25, "-1": 2.02, "-2": 4.01, "-3": 6.76, "-4": 10.56}, "formation_energy_with_fermi_level_in_mid_gap_eV": 0.16, "growth_for_these_energies": {"favours_the_defect": "most", "chemical_potentials_from_elements_at_0_K_eV": {"Mn": -3.96, "Ta": -8.7}, "in_equilibrium_with": ["O₂ gas at 1000 K and 1 bar", "solid Bi₂O₃ from the Materials Project", "solid Bi₃Mn₃O₁₁ (structure by analogy)"]}, "unpaired_electrons": {"+1": 1, "-1": 3, "-2": 4, "-3": 5}, "capture_of_a_carrier": {"charge_before": -2, "captures": "hole", "zero_phonon_line_eV": 1.98, "relaxation_energy_eV": 1.02, "mean_phonon_energy_meV": 60, "huang_rhys_factor": 16.8, "classical_barrier_to_nonradiative_capture_eV": 0.23, "emission_peak_if_radiative_eV": 0.97, "emission_width_at_300_K_eV": 0.64}}, "structure": {"cell": {"a": 6.668, "b": 6.979, "c": 7.626, "alpha": 73.2, "beta": 88.99, "gamma": 75.71}, "sites": [["Bi", "2i", 0.2596, 0.4903, 0.3798], ["Bi", "2i", 0.267, 0.5361, 0.8718], ["Bi", "2i", 0.4866, 0.0135, 0.7562], ["Ta", "1a", 0, 0, 0], ["Ta", "1b", 0, 0, 0.5], ["O", "2i", 0.0894, 0.9333, 0.7672], ["O", "2i", 0.1055, 0.6987, 0.1249], ["O", "2i", 0.1008, 0.6979, 0.5294], ["O", "2i", 0.2748, 0.0418, 0.4347], ["O", "2i", 0.2743, 0.0522, 0.0319], ["O", "2i", 0.4734, 0.3346, 0.1298], ["O", "2i", 0.4743, 0.3807, 0.689]], "relaxed_in": "r²SCAN", "starting_structure": "a guess, made by putting other elements into another crystal's structure, and relaxing or resizing it with learned potentials"}, "ground_state": {"method": "r²SCAN", "program": "our DFT code", "energy_above_hull_meV_per_atom": 0, "magnetic_order": "none"}, "notes_on_the_results": {"notes": ["Charges from +2 to −4 were calculated, in a supercell of 66 atoms whose images lie 10.0 Å apart. There, at one mean-value k-point, away from Γ, VASP relaxed 43 defect structures with PBEsol, and then, with r²SCAN, the best at each charge that the defect held. A relaxation stops, often at its first step in the second functional, once it is predicted to gain under 4 meV more in the first or 8 meV in the second, and that gain is counted. One that runs out of steps may have up to 50 meV left. The size correction (after Kumagai and Oba) uses a static permittivity of 40 to 120 by axis. Of two sites it is on the one that is lowest at a charge of +2, by 0.04 eV in PBEsol. Its other charges were started only there, and on another site its levels may differ.", "Aligned by the mean electrostatic potential, HSE06's valence-band top lies 0.49 eV below r²SCAN's, and its conduction-band bottom 0.25 eV above r²SCAN's, whose gap is 2.98 eV with the supercell's settings. These values leave out spin–orbit coupling, which narrows the ground state's gap by 0.37 eV. Unless it is said below, a deep level stays put while those edges move, so its depth changes by that edge's shift.", "The formation energies and levels are from single points in our DFT code with r²SCAN, at the same k-point, on the structures that VASP relaxed: the perfect cell's and the defect's at charges of +2, +1, 0, −1, −2, −3 and −4. The elements' energies are our DFT code's too, as the chemical potentials are. The structures, the spins, the orbitals that decide which states count and the relaxation that follows a capture are VASP's. So are r²SCAN's own gap and band edges above, and the energy by which the perfect crystal traps a carrier, which therefore compares only roughly with the energies here.", "The level (+1/−1) takes more than one electron at once (negative U), and there the charge 0 lies 0.21 eV higher. At a charge of +1 the hole has a wide orbital made of the band's own states, so that hole's energy is counted from the valence-band top, and moves with it from r²SCAN to HSE06.", "At a charge of +2, it has 6 O at 1.70 to 2.18 Å, where Ta had 6 O at 1.96 to 2.02 Å. At a charge of +1, with one unpaired electron and 61% of the atoms' spin on one Mn, it has 6 O at 1.89 to 1.96 Å, where Ta had 6 O at 1.96 to 2.02 Å. At a charge of −1, with three unpaired electrons and 93% of the atoms' spin on one Mn, it has 6 O at 1.90 to 1.96 Å, where Ta had 6 O at 1.96 to 2.02 Å. At a charge of −2, with four unpaired electrons and 95% of the atoms' spin on one Mn, it has 6 O at 1.91 to 2.14 Å, where Ta had 6 O at 1.96 to 2.02 Å. At a charge of −3, with five unpaired electrons and 94% of the atoms' spin on one Mn, it has 6 O at 2.11 to 2.18 Å, where Ta had 6 O at 1.96 to 2.02 Å.", "At a charge of −2 the defect can capture a hole from the valence-band top, which frees 1.98 eV. The atoms then move, by 2.8 amu^½ Å in mass-weighted distance, and give 1.02 eV to phonons, so the emission peaks at 0.97 eV. Of that relaxation, 0.27 eV is the correction for the cell's size, mostly for the ions' polarisation beyond it. The motion and its forces are only those within the cell. By the forces that set off that motion, the phonons' mean energy is 60 meV, and so the Huang–Rhys factor is 17. That makes the band 0.58 eV wide at half its height in the cold, and 0.64 eV at 300 K. The two states' parabolas cross 0.23 eV up, which is the classical barrier to capture without light. Any error in HSE06's gap passes into these energies. Stiff modes rule the phonons' mean energy, so the Huang–Rhys factor is a lower bound. This isn't the light of a transition within Mn's own d or f shells, which wasn't calculated. The hole is taken from its band's edge, though by this method it first traps itself in this crystal, by 0.36 eV, which would lower the zero-phonon line by as much. In our tests in GaN, this method's emission peaks were 0.15 to 0.9 eV too low.", "At a charge of +2, but for the move of the valence-band top to HSE06's, holes are bound hardly more deeply than in the perfect crystal, if at all, and may lie on the host. So that charge isn't counted. Whether a charge more positive than +1 is stable isn't known, since that turns on an energy that this method can't give.", "These numbers aren't settled, and are only for information. With the Fermi level at the valence-band top, the formation energy came out at 0.94 eV at a charge of +2 and 1.84 eV at 0. Counted from the valence-band top, the runs put the level (+2/+1) at 0.30 eV.", "O₂ is taken as no richer than at 1000 K and 1 bar, and all else is at 0 K. With the Fermi level less than 1.72 eV below the conduction-band bottom its energy is below zero, so it would form until it had pushed the Fermi level back.", "At a charge of −4, where it isn't stable, the last carriers may be the band's own, which only so small a cell holds near the defect. Only the nearest neighbours are listed, so longer bonds may be left out. In such a compound of Bi and Ta, HSE06's gap may be too wide as well as too narrow, and the levels' depths err with it. The edges' error also passes into the formation energies of charged states, and of those with a shallow or localised carrier.", "The remaining notes are on the crystal's structure and ground state.", "Learned potentials relaxed some other structures of this formula and put them higher, and DFT didn't calculate them, so one may still be lower.", "Without spin–orbit coupling, a wide gap in r²SCAN of an oxide of Bi is typically within about 10% of the measured edge of absorption."]}, "run_times": {"this_property": ["Our DFT code, r²SCAN single point, 9 runs: from 19 s (22 atoms, 36 k-points) to 2.6 min (66 atoms, 1 k-point, spin-polarised) on 4 vCPUs, summing to 13 min.", "Our DFT code, HSE06 single point with band energies (22 atoms, 18 k-points, bands at 5 k-points): 1.8 min on 16 vCPUs (AMD EPYC).", "Our DFT code, r²SCAN single point with band energies (22 atoms, 75 k-points, bands at 4 k-points): 15 s on 16 vCPUs (Intel Xeon).", "Our DFT code, r²SCAN DFPT Γ-point phonons, permittivity and Born charges with their ground state (22 atoms, 36 k-points, further k-points of its own for the field's response): 92 s on 16 vCPUs (AMD EPYC).", "Our DFT code, r²SCAN DFPT Γ-point phonons with their ground state (22 atoms, 120 k-points): 3.4 min on 16 vCPUs (AMD EPYC).", "pydefect, finite-size charge corrections, 46 runs: 2 to 3 s each on 4 vCPUs, summing to 1.9 min.", "Its runs, timed or not, include those on the perfect crystal, and any on an element, but not those behind its hull of competing phases."]}}